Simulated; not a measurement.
{"formula": "SbSeF", "space_group": "P3m1", "property": "spin–orbit splittings at the band edges", "method": {"name": "r²SCAN with spin–orbit coupling", "program": "dft", "known_error": "In our tests on 11 semiconductors with no atom heavier than tellurium, r²SCAN's split-off energies were typically 5% under the measured ones (in Carrier and Wei, arXiv:cond-mat/0403409), while its gaps are usually too narrow, and its spin splittings have had only one test against measurement (Sakano et al., arXiv:1205.3005)."}, "notes": ["The bands, and so the gap, were made self-consistent with spin–orbit coupling, with no atom moved.", "Coordinates of k are in the reciprocal axes of the conventional cell.", "The remaining notes are on the crystal's structure and ground state.", "With spin–orbit coupling a gap in r²SCAN+rVV10 is usually too narrow, so it needn't be nearer the real one than the gap without."], "caution": "The crystal's structure or ground state is in some doubt; see the notes after the results.", "values": {"r²SCAN_gap_without_the_coupling_eV": 0.93, "r²SCAN_gap_with_the_coupling_eV": 0.82, "valence_top_at": "near k = (0.04, 0.02, 0.5)", "conduction_bottom_at": "near k = (0.01, 0, 0.5)", "valence_spin_splitting_meV": 94, "conduction_spin_splitting_meV": 21, "conduction_spin_splitting_coefficient_α_eV_Å": 0.62}, "structure": {"cell": {"a": 3.95, "c": 4.698}, "sites": [["Sb", "1a", 0, 0, 0], ["Se", "1b", "1/3", "2/3", 0.3323], ["F", "1c", "2/3", "1/3", 0.8361]], "relaxed_in": "r²SCAN+rVV10", "starting_structure": "a calculated one from the Alexandria database"}, "ground_state": {"method": "r²SCAN+rVV10", "program": "dft", "energy_above_hull_meV_per_atom": 105, "magnetic_order": "none"}, "notes_on_the_results": {"notes": ["Without the coupling, neither edge is a threefold level that lies clear of the other bands, so no split-off energy is given.", "Spins at the valence edge: the band's two branches lie 94 meV apart. The edge lies 0.085 Å⁻¹ from A, where time reversal makes them meet, and 52 meV higher than the band there. The mean of the two branches is higher at the edge too, and without the coupling the edge already lies 0.06 Å⁻¹ from A. So it has been moved by something besides the splitting, and no linear coefficient describes it. Close to A the band's branches part by 2αk, with α of 0.76 eV Å across [0 0 1] and next to nothing along it, which doesn't count as the edge's.", "Spins at the conduction edge: the band's two branches lie 21 meV apart. The edge lies 0.017 Å⁻¹ from A, where time reversal makes them meet, and 5.1 meV lower than the band there. Near A they part by 2αk, with a linear coefficient α of 0.62 eV Å across [0 0 1] and next to nothing along it. The spins circle round the point at right angles to k, in Rashba's pattern. Their component along any one axis makes up at most 50% of their squared length, with each direction of k weighted by its splitting squared. Rashba's pattern makes up 100% of the spins' squared length, with the same weights.", "The remaining notes are on the crystal's structure and ground state.", "At its size, the gap in r²SCAN+rVV10 is typically 20 to 40% too narrow, by our tests, and can be under half the real one."]}, "run_times": {"this_property": ["r²SCAN single point, 2 runs (3 atoms): 4 s (144 k-points) and 6 s (800 k-points) on 4 vCPUs (AMD EPYC).", "r²SCAN single point with band energies, 3 runs (3 atoms, 448 k-points): from 5 s (bands at 3 k-points) to 9 s (bands at 235 k-points) on 4 vCPUs (AMD EPYC), summing to 20 s.", "r²SCAN+SOC single point with band energies (3 atoms, 288 k-points, with a search for the band edges over many further k-points): 14 s on 4 vCPUs (AMD EPYC).", "Together these used 2.9 vCPU-minutes."]}}